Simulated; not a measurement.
{"formula": "SiP2O7", "space_group": "P2_1/c", "property": "Seebeck coefficient against doping and temperature", "of": {"carriers": "holes"}, "method": {"name": "Boltzmann equation at a constant relaxation time, on HSE06's bands with spin–orbit coupling, as our own script fitted them to its levels and r²SCAN's", "program": "The DFT code and BoltzTraP2 26.3.1", "known_error": "In our only tests with gaps over 1 eV in r²SCAN, on three oxides and TiCoSb, whose gaps reach 2.2 eV, it fell short of all 14 measured coefficients, typically by a third."}, "notes": ["BoltzTraP2 interpolated the bands from 91 k-points that symmetry leaves distinct, and misses further points near the edges by about 1 meV.", "Each mass is that of one parabolic band with as many holes and the same conductivity or Seebeck coefficient.", "While one sign of carrier conducts, the coefficient depends on how the relaxation time changes with energy, and not on its length. The second set of values has scattering in proportion to the density of states, which in doped crystals missed measurements by more, nearly always falling short, and sometimes had the wrong sign.", "The highest power factor is sought among the dopings of 10¹⁷ to 10²¹ per cm³ that give the coefficient the carriers' own sign, and leave the Fermi level within 0.5 eV of the gap.", "Doping only moves the Fermi level in the static crystal's bands, which is crude at 10²¹ per cm³. Phonon drag and polarons are left out, and whether the crystal can be so doped or so heated isn't calculated.", "The remaining notes are on the crystal's structure and ground state.", "The gap in r²SCAN is typically 20 to 30% too narrow, by our tests."], "caution": "Some of these results are doubtful; see the notes after them.", "structure": {"cell": {"a": 4.729, "b": 12.032, "c": 9.08, "beta": 122.56}, "sites": [["Si", "4e", 0.0681, 0.1494, 0.3467], ["P", "4e", 0.3307, 0.6974, 0.5525], ["P", "4e", 0.5051, 0.5182, 0.804], ["O", "4e", 0.046, 0.7372, 0.5697], ["O", "4e", 0.1805, 0.0361, 0.2621], ["O", "4e", 0.2187, 0.5646, 0.1421], ["O", "4e", 0.2433, 0.6874, 0.3672], ["O", "4e", 0.3516, 0.2363, 0.3359], ["O", "4e", 0.3876, 0.1108, 0.5631], ["O", "4e", 0.4169, 0.5731, 0.6256]], "relaxed_in": "r²SCAN", "starting_structure": "a measured one from the Crystallography Open Database"}, "values": {"net_doping_per_cm3": [1e+18, 1e+19, 1e+20, 1e+21], "seebeck_coefficient_microvolt_per_K": {"300 K": [742, 544, 345, 140], "600 K": [768, 569, 370, 164], "900 K": [790, 591, 392, 190]}, "seebeck_coefficient_with_scattering_by_density_of_states_microvolt_per_K": {"300 K": [748, 550, 352, 151], "600 K": [769, 570, 371, 164], "900 K": [784, 585, 386, 181]}, "seebeck_coefficient_by_axis_microvolt_per_K": {"best conducting": {"300 K": [746, 548, 349, 142], "600 K": [766, 567, 368, 160], "900 K": [782, 583, 384, 180]}, "second": {"300 K": [697, 498, 299, 97], "600 K": [780, 582, 384, 197], "900 K": [855, 657, 460, 272]}, "third": {"300 K": [699, 501, 304, 126], "600 K": [813, 615, 418, 234], "900 K": [877, 679, 482, 289]}}, "conductivity_over_relaxation_time_1e18_per_ohm_m_s": {"300 K": [0.0035, 0.035, 0.34, 3.2], "600 K": [0.0025, 0.025, 0.24, 2.2], "900 K": [0.0018, 0.018, 0.18, 1.6]}, "conductivity_over_relaxation_time_by_axis_1e18_per_ohm_m_s": {"best conducting": {"300 K": [0.0095, 0.095, 0.95, 9.0], "600 K": [0.0069, 0.069, 0.68, 6.1], "900 K": [0.0048, 0.048, 0.48, 4.3]}, "second": {"300 K": [0.0005, 0.005, 0.048, 0.34], "600 K": [0.0003, 0.003, 0.029, 0.25], "900 K": [0.00026, 0.0026, 0.026, 0.24]}, "third": {"300 K": [0.00035, 0.0035, 0.033, 0.23], "600 K": [0.00025, 0.0025, 0.024, 0.23], "900 K": [0.00024, 0.0024, 0.024, 0.24]}}, "fermi_level_below_the_valence_band_top_eV": {"300 K": [-0.18, -0.12, -0.06, 0.02], "600 K": [-0.39, -0.27, -0.15, -0.02], "900 K": [-0.62, -0.44, -0.26, -0.07]}, "conductivity_mass_in_electron_masses": {"300 K": [8.1, 8.1, 8.2, 8.9], "600 K": [11, 11, 12, 13], "900 K": [16, 16, 16, 18]}, "seebeck_mass_in_electron_masses": {"300 K": [6.9, 6.9, 6.8, 5.5], "600 K": [4.2, 4.2, 4.1, 3.5], "900 K": [3.3, 3.3, 3.3, 2.9]}, "highest_power_factor_over_relaxation_time_1e10_W_per_m_K2_s": {"300 K": 6.9, "600 K": 6.3, "900 K": 5.8}, "doping_at_that_power_factor_per_cm3": {"300 K": 6e+20, "600 K": 7e+20, "900 K": 9e+20}, "seebeck_coefficient_at_that_power_factor_microvolt_per_K": {"300 K": 189, "600 K": 200, "900 K": 201}, "gap_of_these_bands_eV": 8.24}, "ground_state": {"method": "r²SCAN", "program": "dft", "energy_above_hull_meV_per_atom": 0, "magnetic_order": "none"}, "notes_on_the_results": {"notes": ["The holes are so heavy that they may hop rather than move in bands, which the calculation assumes.", "The bands are r²SCAN's, corrected by a fit to HSE06's own levels at 37 k-points. Near the edges the fit misses a point that is left out of it by about 1 meV, on average.", "The bands have a gap of 8.24 eV, against a gap of 7.00 eV in r²SCAN with spin–orbit coupling.", "Within 0.3 eV of their top, the valence bands have maxima at Γ (one valley), at the zone-boundary point k = (0, 0.5, 0) (one valley, 0.01 eV lower) and at a point near k = (0.36, 0, −0.27) (2 valleys, 0.28 eV lower). Here k is in the reciprocal axes of the conventional cell. Valleys with a barrier of under 15 meV between them count as one.", "The values without an axis are for grains of all orientations side by side. In so low a symmetry the axes are the conductivity's principal ones, which are found anew at each doping and temperature. It can conduct under 5% as well along the second and along the third as it does at best, so the coefficient there is of little use."]}, "run_times": {"this_property": ["r²SCAN+SOC single point with band energies, 4 runs (40 atoms, 24 k-points): from 3.6 min (bands at 7 k-points) to 11 min (bands at 69 k-points) on 16 vCPUs (Intel Xeon), summing to 25 min.", "Gaussian-process model of a hybrid's correction to the bands, 3 runs: 2 s each on 4 vCPUs, summing to 6 s.", "HSE06+SOC single point with band energies, 5 runs (40 atoms, 12 k-points, bands at 6 k-points, light settings): 8.0 to 13 min each on 32 vCPUs, summing to 52 min.", "BoltzTraP2, band interpolation and Boltzmann transport (40 atoms, 20 bands, 91 irreducible k-points): 5 s on 4 vCPUs (Intel Xeon).", "BoltzTraP2, band interpolation and search for valleys (40 atoms, 20 bands, 91 irreducible k-points): 2 s on 4 vCPUs (Intel Xeon).", "Together these used 34 vCPU-hours."]}}